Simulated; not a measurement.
{"formula": "HfVI6", "space_group": "P-31m", "property": "band gap and magnetic moments under pressure", "method": {"name": "r²SCAN+U+rVV10 (U = 1 eV on V), from cells of slightly less and more volume with the shape and atoms relaxed, at 0 K", "program": "dft", "known_error": "In our tests of r²SCAN on nine mostly stiff crystals without moments, the gap's dE/d ln V was on average 1.0 eV from the measured one and its dE/dP 7 meV per GPa, though a soft crystal's error per GPa can be many times that, and those tests say nothing of a magnet's slopes."}, "notes": ["Its molecules, chains or layers are only weakly bound to one another, so the modulus, and any slope per GPa, is rough.", "The slopes leave out spin–orbit coupling, which can change them.", "The remaining notes are on the crystal's structure and ground state.", "In our tests on five chlorides and bromides, the gap in r²SCAN with a U was up to 1.5 eV too narrow.", "r²SCAN+U+rVV10 can choose the wrong magnetic order, or give one to a crystal that really has none."], "caution": "Some of these results are doubtful; see the notes after them.", "structure": {"cell": {"a": 7.179, "c": 6.748}, "sites": [["Hf", "1a", 0, 0, 0], ["V", "1b", 0, 0, 0.5], ["I", "6k", 0.3186, 0, 0.2497]], "relaxed_in": "r²SCAN+U+rVV10 (U = 1 eV on V)", "starting_structure": "a calculated one, made by putting other elements into a structure from the Materials Project or the Crystallography Open Database and relaxing it with the learned potential PET-OMat"}, "values": {"gap_slope_with_pressure_meV_per_GPa": -75.3, "gap_slope_with_log_volume_eV": 0.92, "least_direct_gap_slope_with_log_volume_eV": 0.88, "log_moment_slope_with_log_volume": 0.02, "hydrostatic_bulk_modulus_GPa": 12.3}, "ground_state": {"method": "r²SCAN+U+rVV10", "program": "dft", "energy_above_hull_meV_per_atom": 1, "band_gap_eV": 1.94, "band_gap_with_spin_orbit_eV": 1.86, "magnetic_order": "antiferromagnetic"}, "notes_on_the_results": {"notes": ["With 2% less and more volume (steps of 0.02 in ln V), and the shape and atoms relaxed, in the same magnetic order, the pressure changes by +0.26 and −0.23 GPa, which is a bulk modulus of 12.3 GPa. Each 1% of volume changes a by 0.41% and c by 0.18%.", "The r²SCAN+U+rVV10 gap changes by −18 meV when squeezed and by +19 meV when stretched, so dE/d ln V is 0.92 eV and dE/dP is −75.3 meV per GPa.", "The least direct gap changes by −17 meV when squeezed and by +18 meV when stretched, so its dE/d ln V is 0.88 eV and its dE/dP is −71.5 meV per GPa.", "The integral of the spin density's size, which is 0.42 μB per atom, changes by −0.05% when squeezed and by +0.05% when stretched, so d ln m/d ln V is 0.02.", "A slope of under 1 eV in the volume is within the method's error, so even its sign is unsure."]}, "run_times": {"this_property": ["r²SCAN+U+rVV10 relaxation in a fixed cell, 5 runs (16 atoms, 75 k-points, spin-polarised): from 22 s (2 steps) to 76 s (4 steps) on 16 vCPUs (Intel Xeon), summing to 4.1 min.", "r²SCAN+U+rVV10 single point with band energies, 3 runs (16 atoms, 75 k-points, bands at 19 k-points, spin-polarised): 24 to 31 s each on 16 vCPUs (Intel Xeon), summing to 85 s.", "Together these used 89 vCPU-minutes."]}}